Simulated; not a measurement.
{"material": "amorphous SiO₂/largely crystalline HfO₂ with an oxide layer of 50% B and 50% Ba, at 10.9×10¹⁴ cations/cm²", "family": "thinner and thicker dipole layers between amorphous silica and largely crystalline hafnia", "design": {"dopant": "B", "codopant": "Ba", "share": 50, "cations": 12}, "added_cations_1e14_per_cm2": {"B": 5.44, "Ba": 5.44}, "method": "Learned potentials made this structure. NEP89 quenched the two films, and PET-MAD relaxed them, and then, with every mass set to 25 u, melted the middle of the stack at 5000 K, held it at 3200 K for 4.5 ps, cooled it to 1400 K in 9 ps and then to 100 K, and relaxed it. r²SCAN at 500 eV (PAW, Γ point, dipole correction) then relaxed it for up to 12 steps, towards 0.12 eV/Å. Atoms tagged 0 stayed where the potentials put them, and those tagged 2 moved as one body. The undoped stacks' and crystalline oxides' values were calculated beforehand in the DFT code, with the same PAW files. A threshold shift is the vacuum step of a blank, which is the same stack with a layer of HfO₂, less this stack's. The blank's layer has as many cations as this one. What HSE06 adds to the blank is taken from a blank with eight. No cell was tested for whether bonds still join the silica to the hafnia.", "check_against_measurements": "At this dose the method failed its check. With La, Al and Y, mean shifts from the blank were 0.37 V off, where predicting no shift gives 0.29, though the three came out in the measured order. From the stack with no layer, which wasn't the check's zero, they were 0.20 V off. The measured values were interpolated or scaled from other doses, and the other elements and quantities are unchecked at this one. No measured shift was compared for B. No measured shift was compared for Ba.", "limits": "There is no silicon channel, gate metal or fixed charge, and the layer was put at the interface by hand. The potentials have no explicit long-range electrostatics. PET-MAD's energies favour large dipoles more than r²SCAN's do, so it probably exaggerates differences between layers. The slab's free faces can set its gap. The melt's height is fixed by an assumed volume for each oxide, which the added thickness mostly repeats.", "note": "This is one small glass. Its step scatters from glass to glass by 0.6 to 1.2 V, depending on the layer, so only the mean of many is a prediction. A state's shares are as the DFT code divides it among the atoms, and another division would give other shares.", "zero_of_the_shifts": "The blank only adds HfO₂ to HfO₂, which should shift nothing, yet its vacuum step lies 0.41 ± 0.05 V from that of the stack with no layer, for an unknown cause. So the zero of these shifts is unsure by about that much, and those from the blank were mostly more negative than the measured ones.", "threshold_shift_of_all_cells_V": {"mean": -1.171, "standard_error": 0.091, "cells": 126, "mean_from_the_stack_with_no_layer": -0.758}, "r2SCAN": {"vacuum_step_hafnia_less_silica_eV": -0.453, "slab_gap_eV": 4.347, "highest_filled_state_shares": {"O": 0.95, "Si": 0.0, "Hf": 0.05, "B": 0.0, "Ba": 0.0}, "lowest_empty_state_shares": {"O": 0.61, "Si": 0.07, "Hf": 0.1, "B": 0.05, "Ba": 0.18}, "threshold_shift_V": -1.592, "largest_force_left_eV_per_angstrom": 0.066, "dopants": {"B": {"effective_coordination_number": 2.94, "oxygen_bond_angstrom": 1.37, "share_of_its_oxygens_on_Si": 0.44, "share_of_its_oxygens_on_Hf": 0.33}, "Ba": {"effective_coordination_number": 5.68, "oxygen_bond_angstrom": 2.696, "share_of_its_oxygens_on_Si": 0.38, "share_of_its_oxygens_on_Hf": 0.5}}, "Si_O_Si_bridges": 42, "oxygens_on_one_Si": 12, "O_O_bonds": 0}, "structure_from_the_learned_potentials": {"cell_angstrom": [10.5, 10.5, 30.0], "elements": "O O O O Si O O Si O O O Si O O Si O O Si O O O O O O O O O O Si O Si O Si O O Si O Si O O O O Si O Si O O Si O O Si Si Si O O Si O O O O O Si Si O Si Si O Si Si Si O O O O O O O O O O Hf Hf Hf Hf Hf O Hf O O Hf Hf O O O O O O O O Hf O O O Hf Hf O Hf O O Hf Hf O Hf O O Hf O O O O O O Hf O O Hf Hf Hf O O Hf Hf Hf O Hf O O O O O O O O O O O O B O O O Ba B B Ba O O Ba B O O O Ba O O Ba Ba B B O O", "tags": "010000101011000010001100101101100111011101101010101010001111111000110110212121212221211122121222221122121221111222212111122112112111222211111221111111111111111111111111111", "positions_angstrom": [[1.927, 1.31, 7.441], [5.989, 6.928, 11.625], [3.949, 4.829, 5.67], [0.362, 1.265, 5.32], [1.901, 1.433, 5.808], [4.692, 8.739, 5.186], [6.499, 4.93, 10.138], [2.369, 4.428, 5.8], [1.145, 1.659, 12.229], [0.579, 6.617, 7.243], [0.913, 6.115, 11.857], [1.958, 2.309, 11.002], [9.398, 4.539, 7.021], [5.057, 4.369, 7.87], [8.849, 8.543, 5.865], [2.846, 0.21, 5.293], [0.769, 9.373, 11.912], [0.757, 1.27, 8.557], [10.086, 7.746, 5.144], [2.122, 8.178, 5.664], [8.645, 0.488, 12.072], [8.303, 5.896, 11.913], [7.41, 8.107, 5.232], [7.438, 3.297, 8.246], [5.318, 2.722, 9.807], [5.612, 6.641, 6.479], [4.762, 7.926, 9.335], [3.4, 6.516, 11.406], [5.364, 5.053, 6.439], [9.924, 3.964, 11.652], [1.519, 1.374, 13.786], [6.166, 9.104, 7.304], [8.04, 3.655, 6.769], [2.064, 3.93, 11.202], [0.254, 5.091, 9.391], [8.668, 8.382, 9.077], [9.86, 1.13, 7.753], [0.875, 9.108, 10.32], [1.725, 10.242, 13.915], [1.029, 2.392, 9.658], [2.357, 2.89, 5.246], [7.892, 9.692, 9.74], [7.214, 6.237, 10.785], [6.804, 4.389, 5.958], [8.741, 4.502, 12.664], [1.598, 4.3, 7.255], [4.578, 8.815, 11.721], [5.981, 8.136, 5.996], [6.137, 0.801, 11.295], [1.528, 5.65, 5.045], [4.937, 1.244, 10.309], [9.491, 1.085, 6.165], [6.11, 3.847, 9.0], [8.904, 10.156, 5.714], [3.611, 9.394, 7.492], [0.962, 7.053, 5.726], [3.421, 1.546, 10.904], [10.131, 8.243, 9.773], [7.796, 7.095, 9.56], [0.906, 10.442, 9.45], [2.338, 8.451, 10.104], [7.498, 10.312, 11.265], [3.747, 7.89, 10.625], [8.875, 8.168, 7.439], [4.966, 9.235, 8.382], [0.256, 5.11, 7.759], [0.448, 1.913, 14.872], [0.64, 4.782, 10.958], [3.306, 9.262, 5.892], [2.296, 6.488, 12.654], [4.966, 0.132, 9.165], [8.444, 2.309, 5.945], [2.578, 6.587, 24.893], [2.483, 0.219, 21.278], [2.573, 1.338, 24.896], [4.344, 10.353, 19.498], [6.075, 9.028, 24.952], [9.519, 0.224, 21.181], [4.322, 1.378, 22.942], [2.756, 8.926, 17.623], [9.576, 5.216, 23.422], [4.326, 2.631, 24.526], [0.827, 7.88, 24.523], [1.005, 2.898, 16.783], [7.824, 7.88, 24.523], [9.662, 2.853, 21.115], [1.021, 6.636, 20.834], [8.084, 8.29, 19.755], [7.825, 1.38, 22.941], [0.826, 2.63, 24.524], [0.84, 1.586, 20.814], [2.576, 9.028, 24.955], [7.21, 1.058, 16.829], [0.827, 4.102, 23.135], [0.822, 1.379, 22.94], [2.576, 3.779, 24.953], [9.574, 6.584, 24.894], [7.823, 6.63, 22.939], [4.157, 5.267, 19.192], [2.434, 9.38, 19.459], [6.074, 6.587, 24.893], [9.576, 3.776, 24.947], [2.735, 7.826, 20.713], [2.578, 10.466, 23.427], [9.59, 9.677, 19.451], [6.075, 1.338, 24.896], [6.075, 5.216, 23.422], [7.596, 0.336, 19.156], [9.575, 5.674, 21.26], [7.67, 6.58, 20.844], [4.263, 1.572, 20.702], [7.825, 9.353, 23.136], [6.076, 10.467, 23.426], [9.576, 9.024, 24.947], [6.076, 3.778, 24.95], [7.702, 1.793, 20.758], [4.323, 6.628, 22.937], [8.12, 5.595, 19.11], [6.104, 5.387, 21.276], [2.469, 2.754, 20.93], [3.917, 2.478, 18.889], [4.325, 4.101, 23.136], [4.325, 7.878, 24.524], [6.173, 0.209, 21.313], [9.479, 4.726, 14.12], [7.826, 2.631, 24.524], [6.143, 9.298, 19.852], [9.579, 4.175, 19.58], [4.326, 9.351, 23.137], [2.619, 5.377, 21.287], [2.636, 4.049, 19.298], [4.403, 6.516, 20.76], [9.577, 10.466, 23.424], [0.829, 9.352, 23.137], [2.576, 5.216, 23.423], [7.825, 4.103, 23.135], [6.029, 7.883, 21.226], [9.997, 4.138, 16.366], [2.256, 4.306, 17.234], [0.41, 8.196, 19.677], [9.025, 10.052, 17.505], [9.576, 1.334, 24.896], [0.824, 6.627, 22.939], [5.432, 6.762, 16.921], [5.955, 2.657, 20.739], [0.869, 0.231, 19.249], [0.858, 5.335, 19.346], [1.517, 9.207, 13.036], [4.731, 2.884, 15.354], [2.07, 7.983, 13.353], [2.896, 5.588, 13.812], [8.335, 1.535, 14.265], [5.431, 7.739, 17.826], [5.844, 8.279, 11.87], [4.882, 4.079, 12.875], [8.146, 2.892, 19.098], [2.981, 2.163, 13.901], [8.202, 7.213, 17.031], [3.504, 2.394, 15.192], [6.213, 8.892, 17.696], [2.691, 1.887, 16.195], [7.481, 3.555, 12.883], [6.094, 3.918, 17.83], [6.945, 9.004, 12.122], [0.626, 2.805, 18.812], [2.89, 6.626, 16.26], [4.581, 0.371, 16.934], [9.056, 4.626, 15.452], [7.915, 0.374, 17.71], [4.854, 7.726, 19.089], [7.85, 5.018, 15.873]]}, "structure_after_r2SCAN": {"cell_angstrom": [10.5, 10.5, 30.0], "elements": "O O O O Si O O Si O O O Si O O Si O O Si O O O O O O O O O O Si O Si O Si O O Si O Si O O O O Si O Si O O Si O O Si Si Si O O Si O O O O O Si Si O Si Si O Si Si Si O O O O O O O O O O Hf Hf Hf Hf Hf O Hf O O Hf Hf O O O O O O O O Hf O O O Hf Hf O Hf O O Hf Hf O Hf O O Hf O O O O O O Hf O O Hf Hf Hf O O Hf Hf Hf O Hf O O O O O O O O O O O O B O O O Ba B B Ba O O Ba B O O O Ba O O Ba Ba B B O O", "tags": "010000101011000010001100101101100111011101101010101010001111111000110110212121212221211122121222221122121221111222212111122112112111222211111221111111111111111111111111111", "positions_angstrom": [[1.927, 1.31, 7.441], [6.068, 6.925, 11.636], [3.949, 4.829, 5.67], [0.362, 1.265, 5.32], [1.901, 1.433, 5.808], [4.692, 8.739, 5.186], [6.519, 4.939, 10.135], [2.369, 4.428, 5.8], [1.143, 1.565, 12.03], [0.579, 6.617, 7.243], [0.954, 6.091, 11.812], [1.989, 2.309, 10.891], [9.398, 4.539, 7.021], [5.057, 4.369, 7.87], [8.849, 8.543, 5.865], [2.846, 0.21, 5.293], [0.742, 9.281, 11.928], [0.757, 1.27, 8.557], [10.086, 7.746, 5.144], [2.122, 8.178, 5.664], [8.726, 0.475, 11.862], [8.378, 5.867, 11.914], [7.41, 8.107, 5.232], [7.438, 3.297, 8.246], [5.354, 2.734, 9.819], [5.612, 6.641, 6.479], [4.784, 7.929, 9.327], [3.451, 6.478, 11.319], [5.364, 5.053, 6.439], [9.977, 3.914, 11.543], [1.602, 1.322, 13.565], [6.166, 9.104, 7.304], [8.04, 3.655, 6.769], [2.117, 3.921, 11.13], [0.268, 5.126, 9.373], [8.677, 8.368, 9.062], [9.86, 1.13, 7.753], [0.884, 9.123, 10.329], [1.964, 10.222, 13.734], [1.038, 2.457, 9.57], [2.357, 2.89, 5.246], [7.824, 9.644, 9.665], [7.28, 6.214, 10.794], [6.804, 4.389, 5.958], [8.82, 4.424, 12.582], [1.598, 4.3, 7.255], [4.621, 8.786, 11.716], [5.981, 8.136, 5.996], [6.138, 0.773, 11.264], [1.528, 5.65, 5.045], [4.96, 1.244, 10.269], [9.491, 1.085, 6.165], [6.121, 3.86, 8.999], [8.904, 10.156, 5.714], [3.611, 9.394, 7.492], [0.962, 7.053, 5.726], [3.427, 1.519, 10.781], [10.145, 8.283, 9.741], [7.861, 7.054, 9.561], [0.933, 10.478, 9.489], [2.37, 8.493, 10.126], [7.51, 10.302, 11.18], [3.771, 7.889, 10.612], [8.875, 8.168, 7.439], [4.966, 9.235, 8.382], [0.256, 5.11, 7.759], [0.465, 1.793, 14.604], [0.69, 4.764, 10.909], [3.306, 9.262, 5.892], [2.359, 6.429, 12.58], [5.013, 0.152, 9.111], [8.444, 2.309, 5.945], [2.713, 6.352, 24.356], [2.609, -0.014, 20.74], [2.709, 1.103, 24.359], [4.486, 10.121, 18.969], [6.211, 8.792, 24.414], [9.653, 0.013, 20.65], [4.458, 1.142, 22.404], [2.84, 8.785, 17.125], [9.712, 4.981, 22.884], [4.461, 2.396, 23.988], [0.962, 7.644, 23.986], [1.12, 2.64, 16.461], [7.96, 7.645, 23.986], [9.782, 2.676, 20.6], [1.15, 6.428, 20.299], [8.244, 8.08, 19.25], [7.96, 1.145, 22.404], [0.961, 2.394, 23.987], [0.962, 1.403, 20.311], [2.712, 8.793, 24.418], [7.243, 0.834, 16.381], [0.963, 3.866, 22.598], [0.957, 1.144, 22.402], [2.712, 3.544, 24.416], [9.71, 6.349, 24.356], [7.958, 6.395, 22.402], [4.248, 5.077, 18.637], [2.537, 9.199, 18.973], [6.209, 6.352, 24.356], [9.711, 3.54, 24.41], [2.88, 7.593, 20.144], [2.714, 10.231, 22.889], [9.725, 9.486, 18.916], [6.211, 1.103, 24.359], [6.211, 4.981, 22.885], [7.736, 0.112, 18.655], [9.71, 5.46, 20.709], [7.804, 6.366, 20.309], [4.418, 1.33, 20.195], [7.961, 9.118, 22.598], [6.211, 10.232, 22.889], [9.712, 8.789, 24.41], [6.212, 3.543, 24.413], [7.868, 1.58, 20.245], [4.459, 6.393, 22.399], [8.231, 5.392, 18.576], [6.234, 5.168, 20.725], [2.628, 2.524, 20.511], [4.014, 2.253, 18.426], [4.461, 3.866, 22.599], [4.461, 7.643, 23.986], [6.307, -0.015, 20.784], [9.626, 4.557, 14.02], [7.962, 2.396, 23.987], [6.286, 9.082, 19.325], [9.698, 3.991, 19.009], [4.461, 9.116, 22.6], [2.75, 5.154, 20.747], [2.767, 3.817, 18.891], [4.545, 6.308, 20.217], [9.713, 10.231, 22.887], [0.965, 9.117, 22.6], [2.712, 4.981, 22.886], [7.961, 3.868, 22.597], [6.156, 7.667, 20.693], [10.029, 3.916, 16.295], [2.382, 4.018, 16.793], [0.554, 8.019, 19.181], [9.127, 9.871, 16.96], [9.712, 1.099, 24.359], [0.96, 6.392, 22.402], [5.612, 6.588, 16.331], [6.111, 2.428, 20.187], [0.976, 0.054, 18.706], [1.001, 5.161, 18.794], [1.628, 9.148, 12.959], [4.842, 2.664, 15.035], [2.187, 7.93, 13.262], [2.955, 5.493, 13.698], [8.387, 1.464, 14.083], [5.624, 7.528, 17.271], [5.895, 8.273, 11.858], [4.977, 4.079, 12.748], [8.335, 2.631, 18.557], [2.989, 2.238, 13.593], [8.314, 7.016, 16.467], [3.593, 2.251, 14.872], [6.412, 8.676, 17.164], [2.783, 1.612, 15.8], [7.55, 3.491, 12.728], [6.192, 3.637, 17.448], [6.984, 9.024, 12.111], [0.829, 2.591, 18.463], [2.997, 6.4, 16.16], [4.671, 0.04, 16.369], [9.124, 4.349, 15.322], [8.004, 0.154, 17.221], [5.032, 7.488, 18.522], [7.865, 4.645, 15.615]]}, "run_times": ["melt and quench of 2 cells with the learned potential PET-MAD, 64 runs (171 atoms): 2,115 to 7,243 s each on 4 vCPUs (AMD EPYC, Intel Xeon).", "r²SCAN relaxation, 126 runs (171 atoms): 145 to 894 s each on 16 vCPUs (AMD EPYC, Intel Xeon).", "HSE06 single point, 4 runs (171 atoms): 556 to 896 s each on 16 vCPUs (AMD EPYC, Intel Xeon)."]}